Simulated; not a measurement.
{"formula": "La3Ag2Sn4", "space_group": "C2/m", "property": "Bader charges", "method": {"name": "r²SCAN, with Bader's analysis of the density", "program": "our DFT code", "known_error": "In our tests on over 100 crystals, our DFT code's and VASP's mean charges of an element differed by 0.01 e in the median, and by about 0.3 e at most, in perchlorates, where our DFT code's match a calculation with all the electrons."}, "notes": ["Sites are numbered by element in the order of the structure's list, and are given only where an element's atoms differ by 0.05 e or more.", "A Bader charge is not an oxidation state: in a salt it's usually smaller, and in an alloy it also counts how the atoms share the space.", "Our own script averages the atoms' charges, and gives any maximum of the density on a bond between two like atoms of a non-metal or metalloid to those atoms.", "Electrons between the atoms, as in an electride, count as an atom's unless the density has a maximum there.", "The values leave out spin–orbit coupling."], "structure": {"cell": {"a": 11.766, "b": 4.805, "c": 9.213, "beta": 107.46}, "sites": [["La", "2a", 0, 0, 0], ["La", "4i", 0.363, 0, 0.3135], ["Ag", "4i", 0.3231, 0, 0.6498], ["Sn", "4i", 0.0757, 0, 0.3964], ["Sn", "4i", 0.2937, 0, 0.9384]], "relaxed_in": "r²SCAN", "starting_structure": "a calculated one from the Alexandria database"}, "values": {"mean_charges_e": {"La": 1.42, "Ag": -0.54, "Sn": -0.79}, "charges_of_unlike_sites_e": {"Sn1": -0.72, "Sn2": -0.87}, "mean_basin_volumes_Å3": {"La": 24.8, "Ag": 23.6, "Sn": 31.7}}, "ground_state": {"method": "r²SCAN", "program": "our DFT code", "energy_above_hull_meV_per_atom": 22, "magnetic_order": "none"}, "run_times": {"this_property": ["Our DFT code, r²SCAN single point with Bader charges (9 atoms, 400 k-points): 18 s on 16 vCPUs (AMD EPYC)."]}}